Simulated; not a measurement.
{"series": "Bi_ad in monolayer MoS₂", "what_changes": "the biaxial strain", "about": "These values are gathered from the members' own records, and the series may have further members that aren't given here. A pair of members is compared in the methods that have both. The methods disagree on it if two put it in opposite orders, each by more than any stated margin, and it's otherwise too close to tell if one is within that margin. Signs are counted likewise. A percentage is null where the mean size is within the margin. Agreement between methods doesn't show that they're right.", "quantities": [{"quantity": "the neutral defect's formation energy, with every element from its own phase, in eV", "methods_and_checks": ["Plane-wave DFT, of single defects or pairs in free-standing monolayers, in cells of 72 to 252 sites at Γ, with no spin–orbit coupling. Each charge's lowest shape and spin was searched for, and charged cells are corrected to a lone defect. HSE06, r²SCAN+rVV10 and rev-vdW-DF2 are relaxed on their own lattices. The screened hybrid, whose exact exchange follows the sheet's screening, is a single point on HSE06's structure. X_Y is X on a site of Y, v a vacancy, ad an adatom and i an interstitial. The levels missed their lab check, by about 15% of the gap against 12 that were measured on substrates, and ordered those no better than chance. HSE06's type of doping was right in 24 of 26 cases. No formation energy was checked against a measurement."], "members": [{"member": "-2%", "note": "At the charge 0, r²SCAN+rVV10 has another shape or spin than HSE06, and rev-vdW-DF2 starts from that.", "HSE06": 2.25, "r²SCAN+rVV10": 2.23, "rev-vdW-DF2": 2.37}, {"member": "0%", "HSE06": 2.24, "r²SCAN+rVV10": 2.22, "rev-vdW-DF2": 2.37}, {"member": "+2%", "HSE06": 2.24, "r²SCAN+rVV10": 2.21, "rev-vdW-DF2": 2.36}, {"member": "+4%", "note": "A carrier spreads over the cell, so this value depends on the cell's size. In r²SCAN+rVV10 it moves by +0.12 eV from Γ to the zone's boundary.", "HSE06": 2.35, "r²SCAN+rVV10": 2.26, "rev-vdW-DF2": 2.28}], "agreement": {"margin": 0.1, "all methods": {"on_each_member's_sign": {"agree": 4, "disagree": 0}, "on_each_pair's_order": {"agree": 0, "disagree": 0, "too_close_to_tell": 6}}, "r²SCAN+rVV10 against HSE06": {"on_each_member's_sign": {"agree": 4, "disagree": 0}, "on_each_pair's_order": {"agree": 0, "disagree": 0, "too_close_to_tell": 6}, "mean_difference": -0.04, "mean_absolute_difference_as_percent_of_the_mean_size": 1.8, "mean_absolute_difference_in_changes_between_members_as_percent_of_their_mean_size": null}, "rev-vdW-DF2 against HSE06": {"on_each_member's_sign": {"agree": 4, "disagree": 0}, "on_each_pair's_order": {"agree": 0, "disagree": 0, "too_close_to_tell": 6}, "mean_difference": 0.075, "mean_absolute_difference_as_percent_of_the_mean_size": 4.8, "mean_absolute_difference_in_changes_between_members_as_percent_of_their_mean_size": null}}}, {"quantity": "the (+1/0) level, in eV above the middle of each method's own gap", "methods_and_checks": ["Plane-wave DFT, of single defects or pairs in free-standing monolayers, in cells of 72 to 252 sites at Γ, with no spin–orbit coupling. Each charge's lowest shape and spin was searched for, and charged cells are corrected to a lone defect. HSE06, r²SCAN+rVV10 and rev-vdW-DF2 are relaxed on their own lattices. The screened hybrid, whose exact exchange follows the sheet's screening, is a single point on HSE06's structure. X_Y is X on a site of Y, v a vacancy, ad an adatom and i an interstitial. The levels missed their lab check, by about 15% of the gap against 12 that were measured on substrates, and ordered those no better than chance. HSE06's type of doping was right in 24 of 26 cases. No formation energy was checked against a measurement."], "members": [{"member": "-2%", "note": "HSE06's gap is 2.50 eV. At the charge 0, r²SCAN+rVV10 has another shape or spin than HSE06, and rev-vdW-DF2 starts from that.", "HSE06": -0.48, "screened hybrid": -0.48, "r²SCAN+rVV10": -0.42, "rev-vdW-DF2": -0.37}, {"member": "0%", "note": "HSE06's gap is 2.22 eV.", "HSE06": -0.24, "screened hybrid": -0.26, "r²SCAN+rVV10": -0.23, "rev-vdW-DF2": -0.24}, {"member": "+2%", "note": "HSE06's gap is 1.75 eV.", "HSE06": -0.09, "screened hybrid": -0.14, "r²SCAN+rVV10": -0.13, "rev-vdW-DF2": -0.13}, {"member": "+4%", "note": "HSE06's gap is 1.29 eV. A carrier spreads over the cell, so this is a shallow, band-like level whose depth is mostly set by the cell's size, above all in the screened hybrid. In r²SCAN+rVV10 it moves by +0.12 eV from Γ to the zone's boundary.", "HSE06": 0.16, "screened hybrid": 0.17, "r²SCAN+rVV10": 0.04, "rev-vdW-DF2": -0.09}], "agreement": {"margin": 0.1, "all methods": {"on_each_member's_sign": {"agree": 2, "disagree": 0, "too_close_to_tell": 2}, "on_each_pair's_order": {"agree": 4, "disagree": 0, "too_close_to_tell": 2}}, "screened hybrid against HSE06": {"on_each_member's_sign": {"agree": 3, "disagree": 0, "too_close_to_tell": 1}, "on_each_pair's_order": {"agree": 6, "disagree": 0}, "mean_difference": -0.015, "mean_absolute_difference_as_percent_of_the_mean_size": 8.2, "mean_absolute_difference_in_changes_between_members_as_percent_of_their_mean_size": 9.7}, "r²SCAN+rVV10 against HSE06": {"on_each_member's_sign": {"agree": 2, "disagree": 0, "too_close_to_tell": 2}, "on_each_pair's_order": {"agree": 5, "disagree": 0, "too_close_to_tell": 1}, "mean_difference": -0.0225, "mean_absolute_difference_as_percent_of_the_mean_size": 23.7, "mean_absolute_difference_in_changes_between_members_as_percent_of_their_mean_size": 28.5}, "rev-vdW-DF2 against HSE06": {"on_each_member's_sign": {"agree": 2, "disagree": 0, "too_close_to_tell": 2}, "on_each_pair's_order": {"agree": 5, "disagree": 0, "too_close_to_tell": 1}, "mean_difference": -0.045, "mean_absolute_difference_as_percent_of_the_mean_size": 41.2, "mean_absolute_difference_in_changes_between_members_as_percent_of_their_mean_size": 54.1}}}, {"quantity": "the (0/-1) level, in eV above the middle of each method's own gap", "methods_and_checks": ["Plane-wave DFT, of single defects or pairs in free-standing monolayers, in cells of 72 to 252 sites at Γ, with no spin–orbit coupling. Each charge's lowest shape and spin was searched for, and charged cells are corrected to a lone defect. HSE06, r²SCAN+rVV10 and rev-vdW-DF2 are relaxed on their own lattices. The screened hybrid, whose exact exchange follows the sheet's screening, is a single point on HSE06's structure. X_Y is X on a site of Y, v a vacancy, ad an adatom and i an interstitial. The levels missed their lab check, by about 15% of the gap against 12 that were measured on substrates, and ordered those no better than chance. HSE06's type of doping was right in 24 of 26 cases. No formation energy was checked against a measurement."], "members": [{"member": "-2%", "note": "HSE06's gap is 2.50 eV. At the charge 0, r²SCAN+rVV10 has another shape or spin than HSE06, and rev-vdW-DF2 starts from that.", "HSE06": 1.39, "screened hybrid": 1.37, "r²SCAN+rVV10": 1.21, "rev-vdW-DF2": 0.78}, {"member": "0%", "note": "HSE06's gap is 2.22 eV. At the charge -1 the carrier is lower when spread over the cell in HSE06 and r²SCAN+rVV10, where a higher state that holds it is counted.", "HSE06": 1.59, "screened hybrid": 1.56, "r²SCAN+rVV10": 1.38, "rev-vdW-DF2": 0.92}, {"member": "+2%", "note": "No such level was found in or near the gap."}, {"member": "+4%", "note": "No such level was found in or near the gap."}], "agreement": {"margin": 0.1, "all methods": {"on_each_member's_sign": {"agree": 2, "disagree": 0}, "on_each_pair's_order": {"agree": 1, "disagree": 0}}, "screened hybrid against HSE06": {"on_each_member's_sign": {"agree": 2, "disagree": 0}, "on_each_pair's_order": {"agree": 1, "disagree": 0}, "mean_difference": -0.025, "mean_absolute_difference_as_percent_of_the_mean_size": 1.7, "mean_absolute_difference_in_changes_between_members_as_percent_of_their_mean_size": 5.0}, "r²SCAN+rVV10 against HSE06": {"on_each_member's_sign": {"agree": 2, "disagree": 0}, "on_each_pair's_order": {"agree": 1, "disagree": 0}, "mean_difference": -0.195, "mean_absolute_difference_as_percent_of_the_mean_size": 13.1, "mean_absolute_difference_in_changes_between_members_as_percent_of_their_mean_size": 15.0}, "rev-vdW-DF2 against HSE06": {"on_each_member's_sign": {"agree": 2, "disagree": 0}, "on_each_pair's_order": {"agree": 1, "disagree": 0}, "mean_difference": -0.64, "mean_absolute_difference_as_percent_of_the_mean_size": 43.0, "mean_absolute_difference_in_changes_between_members_as_percent_of_their_mean_size": 30.0}}}]}